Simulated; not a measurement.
{"formula": "Gd2CuO4", "space_group": "I4/mmm", "property": "a calculation that gave no result", "of": {"calculation": "a core-hole calculation", "settings": {"element": "O", "functional": "hse06"}}, "method": {"name": "a core-hole calculation in HSE06, for the crystal as relaxed in r²SCAN", "program": "dft"}, "notes": ["The remaining notes are on the crystal's structure and ground state.", "r²SCAN can choose the wrong magnetic order, or give one to a crystal that really has none."], "caution": "The crystal's structure or ground state is in some doubt; see the notes after the results.", "structure": {"cell": {"a": 3.88, "c": 11.863}, "sites": [["Gd", "4e", 0, 0, 0.35], ["Cu", "2a", 0, 0, 0], ["O", "4c", 0, 0.5, 0], ["O", "4d", 0, 0.5, 0.25]], "relaxed_in": "r²SCAN", "starting_structure": "a calculated one from the Materials Project"}, "ground_state": {"method": "r²SCAN", "program": "dft", "energy_above_hull_meV_per_atom": 3, "magnetic_order": "antiferromagnetic"}, "notes_on_the_results": {"notes": ["The DFT code gave no binding energy, since with the hole the supercell's moments or occupations changed by more than it allows for a hole.", "The remaining notes are on the crystal's structure and ground state.", "Without a U, the gap in r²SCAN of a compound with moments on an open d shell can be several times too narrow."]}, "run_times": {"this_calculation": ["HSE06 single point (14 atoms, 48 k-points, spin-polarised): 27 s on 16 vCPUs (AMD EPYC).", "PBEsol+U DFPT permittivity and Born charges with their ground state (14 atoms, 200 k-points, 800-point k-mesh for the field's response in a reduced basis, spin-polarised): 7.3 min on 16 vCPUs (AMD EPYC).", "pydefect, image-charge correction: 2 s on 4 vCPUs (Intel Xeon).", "HSE06 ΔSCF core-level binding energy from a ground state and a core-hole run, with its final state rejected (56 atoms, 12 k-points, spin-polarised): 1.9 h on 32 vCPUs (AMD EPYC).", "Together these used 63 vCPU-hours."]}}